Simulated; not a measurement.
{"formula": "BaSr2AlO4F", "space_group": "I4/mcm", "property": "point defect", "of": {"defect": "Ni on Al's site"}, "method": {"name": "HSE06 supercell at one k-point, with the atoms held where r²SCAN left them after a search in PBEsol, and corrected for its size", "program": "VASP 6.6.1, with our DFT code for the band gap and the permittivities, and pydefect 0.10.1 for the correction", "known_error": "Twelve levels of V to Ni in five semiconductors, none an oxide or halide, lay 0.2 eV too near the valence band on average and up to 0.75."}, "notes": ["Charges from +1 to −3 were calculated, in a supercell of 72 atoms whose images lie 9.8 Å apart. There, at one mean-value k-point, away from Γ, VASP relaxed 22 defect structures with PBEsol, and then, with r²SCAN, the best at each charge that the defect held. A relaxation stops, often at its first step in the second functional, once it is predicted to gain under 4 meV more in the first or 8 meV in the second, and that gain is counted. One that runs out of steps may have up to 50 meV left. The size correction (after Kumagai and Oba) uses a static permittivity of 12.2 to 13.9 by axis.", "Where Ni has a partly filled d or f shell, its levels are less sure, since its structures and spins are r²SCAN's, and a hybrid too can misplace such a shell.", "Only the nearest neighbours are listed, so longer bonds may be left out.", "The remaining notes are on the crystal's structure and ground state.", "The gap in r²SCAN is typically 20 to 30% too narrow, by our tests."], "caution": "Some of these results are doubtful; see the notes after them.", "structure": {"cell": {"a": 6.901, "c": 11.206}, "sites": [["Ba", "4a", 0, 0, 0.25], ["Sr", "8h", 0.1688, 0.6688, 0], ["Al", "4b", 0, 0.5, 0.25], ["O", "16l", 0.1385, 0.6385, 0.3535], ["F", "4c", 0, 0, 0]], "relaxed_in": "r²SCAN", "starting_structure": "a calculated one from the Materials Cloud three-dimensional crystals database, as copied in the data set Massive Atomic Diversity"}, "values": {"host_band_gap_eV": 6.12, "stable_charges": [1, 0, -1, -2], "transition_levels": [{"charges": "+1/0", "above_valence_band_eV": 0.31, "below_conduction_band_eV": 5.81}, {"charges": "0/-1", "above_valence_band_eV": 2.27, "below_conduction_band_eV": 3.84}, {"charges": "-1/-2", "above_valence_band_eV": 4.68, "below_conduction_band_eV": 1.44}]}, "ground_state": {"method": "r²SCAN", "program": "our DFT code", "energy_above_hull_meV_per_atom": 0, "magnetic_order": "none"}, "notes_on_the_results": {"notes": ["VASP then ran HSE06 on five of the defect's structures and on the perfect cell, with the atoms held. Those are the states that were stable in r²SCAN or might become so, and the hybrid hasn't tested any other charge. The valence-band top is the perfect cell's highest level, moved by r²SCAN's step from its k-point to the true top, and the gap of 6.1 eV is HSE06's by our DFT code.", "As the Fermi level rises through the gap, the defect's charge goes from +1 to 0, then −1, then −2. (+1/0) lies 0.31 eV above the valence-band top and 5.81 eV below the conduction-band bottom. (0/−1) lies 2.27 eV above the valence-band top and 3.84 eV below the conduction-band bottom. (−1/−2) lies 4.68 eV above the valence-band top and 1.44 eV below the conduction-band bottom.", "Counting from the valence-band top, the study from r²SCAN's energies, in the same gap, has (+1/0) at 0.88 eV; (0/−1) at 2.70 eV; (−1/−2) at 4.52 eV; (−2/−3) at 5.54 eV.", "At a charge of −1, with two unpaired electrons and 83% of the atoms' spin on one Ni, it has 4 O at 1.93 Å, where Al had 4 O at 1.78 Å. At a charge of −2, with one unpaired electron and 91% of the atoms' spin on one Ni, it has 4 O at 2.01 Å, where Al had 4 O at 1.78 Å. At a charge of 0, with three unpaired electrons and 68% of the atoms' spin on one Ni, it has 4 O at 1.85 Å, where Al had 4 O at 1.78 Å. At a charge of +1, with two unpaired electrons and 69% of the atoms' spin on one Ni, it has 4 O at 1.79 Å, where Al had 4 O at 1.78 Å.", "HSE06 often makes so wide a gap too narrow, by a few tenths of an eV or, in the widest, by over 2 eV, so levels may lie further from one edge or both than is given, and one just inside the true gap may be missed."]}, "run_times": {"this_property": ["Our DFT code, r²SCAN single point (18 atoms, 32 k-points): 8 s on 4 vCPUs (AMD EPYC).", "Our DFT code, HSE06 single point with band energies (18 atoms, 3×3×3 k-mesh, bands at 2 k-points): 40 s on 16 vCPUs (AMD EPYC).", "Our DFT code, r²SCAN single point with band energies (18 atoms, 75 k-points, bands at 4 k-points): 9 s on 4 vCPUs (AMD EPYC).", "Our DFT code, r²SCAN DFPT Γ-point phonons, permittivity and Born charges with their ground state (18 atoms, 32 k-points, further k-points of its own for the field's response): 32 s on 16 vCPUs (AMD EPYC).", "pydefect, finite-size charge corrections, 27 runs: 2 to 3 s each on 4 vCPUs, summing to 75 s.", "Its runs, timed or not, include those on the perfect crystal, and the semilocal search for the defect's structures."]}}